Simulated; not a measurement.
{"formula": "Nb4CoRh5", "space_group": "P-1", "property": "Bader charges", "method": {"name": "r²SCAN, with Bader's analysis of the density", "program": "our DFT code", "known_error": "In our tests on over 100 crystals, our DFT code's and VASP's mean charges of an element differed by 0.01 e in the median, and by about 0.3 e at most, in perchlorates, where our DFT code's match a calculation with all the electrons."}, "notes": ["Sites are numbered by element in the order of the structure's list, and are given only where an element's atoms differ by 0.05 e or more.", "A Bader charge is not an oxidation state: in a salt it's usually smaller, and in an alloy it also counts how the atoms share the space.", "Our own script averages the atoms' charges, and gives any maximum of the density on a bond between two like atoms of a non-metal or metalloid to those atoms.", "Electrons between the atoms, as in an electride, count as an atom's unless the density has a maximum there.", "The remaining notes are on the crystal's structure and ground state.", "r²SCAN puts the magnetic metals Cr, Fe and Co too low in energy beside many of their compounds, so one that has been made can seem unstable, most of all where that element is among its competing phases.", "r²SCAN can give a metal moments that are too large, or that the real one lacks, and can choose the wrong order."], "values": {"mean_charges_e": {"Nb": 1.15, "Co": -0.34, "Rh": -0.85}, "charges_of_unlike_sites_e": {"Rh1": -0.62, "Rh2": -0.95, "Rh3": -0.88}, "mean_basin_volumes_Å3": {"Nb": 13.2, "Co": 12.9, "Rh": 16.8}}, "structure": {"cell": {"a": 4.737, "b": 5.485, "c": 6.297, "alpha": 76.57, "beta": 74.43, "gamma": 75.27}, "sites": [["Nb", "2i", 0.1847, 0.3069, 0.6254], ["Nb", "2i", 0.3712, 0.1156, 0.1912], ["Co", "1a", 0, 0, 0], ["Rh", "1c", 0, 0.5, 0], ["Rh", "2i", 0.2138, 0.8085, 0.6005], ["Rh", "2i", 0.3956, 0.602, 0.2044]], "relaxed_in": "r²SCAN", "starting_structure": "a calculated one from the Alexandria database"}, "ground_state": {"method": "r²SCAN", "program": "our DFT code", "energy_above_hull_meV_per_atom": 52, "magnetic_order": "antiferromagnetic"}, "run_times": {"this_property": ["Our DFT code, r²SCAN single point with Bader charges (20 atoms, 336 k-points, spin-polarised): 6.5 min on 16 vCPUs (Intel Xeon)."]}}